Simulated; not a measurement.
{"formula": "Cs2AgYI6", "space_group": "Fm-3m", "property": "band gap", "method": {"name": "HSE06, without phonons or spin–orbit coupling, but for the values that name the coupling", "program": "dft", "known_error": "In our tests on 80 compounds of Cu or Ag, HSE06 missed the measured gap by 0.35 eV on average, and was usually too narrow."}, "notes": ["The change that spin–orbit coupling makes to the gap is from HSE06 made self-consistent with it."], "structure": {"cell": {"a": 11.965}, "sites": [["Cs", "8c", 0.25, 0.25, 0.25], ["Ag", "4a", 0, 0, 0], ["Y", "4b", 0.5, 0.5, 0.5], ["I", "24e", 0.2494, 0, 0]], "relaxed_in": "r²SCAN+rVV10", "starting_structure": "a calculated one from the Materials Project"}, "values": {"band_gap_eV": 3.68, "gap_type": "indirect", "valence_top_at": "L", "conduction_bottom_at": "Γ", "least_direct_gap_eV": 3.79, "least_direct_gap_at": "Γ", "band_gap_with_spin_orbit_eV": 3.41, "least_direct_gap_with_spin_orbit_eV": 3.55}, "ground_state": {"method": "r²SCAN+rVV10", "program": "dft", "energy_above_hull_meV_per_atom": 17, "band_gap_eV": 3.12, "band_gap_with_spin_orbit_eV": 2.9, "magnetic_order": "none"}, "run_times": {"this_property": ["HSE06 single point with band energies (10 atoms, 16 k-points, bands at 4 k-points): 22 s on 16 vCPUs (Intel Xeon).", "HSE06 single point (10 atoms, 2×2×2 k-mesh): 11 s on 16 vCPUs (Intel Xeon).", "HSE06+SOC single point (10 atoms, 2×2×2 k-mesh): 52 s on 16 vCPUs (Intel Xeon).", "Together these used 23 vCPU-minutes."]}}